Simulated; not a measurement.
{"formula": "SrCu2O2", "space_group": "I4_1/amd", "property": "point defect", "of": {"defect": "interstitial H"}, "method": {"name": "HSE06 supercell at one k-point, with the atoms held where r²SCAN left them after a search in PBEsol, and corrected for its size", "program": "VASP 6.6.1, with our DFT code for the band gap and the permittivities, and pydefect 0.10.1 for the correction", "known_error": "Hydrogen's levels were 0.09 eV from measured ones on average in eight semiconductors, though in wide gaps it came out deep where a shallow state is also seen."}, "notes": ["Charges from +1 to −1 were calculated, in a supercell of 50 atoms whose images lie 9.8 Å apart. There, at one mean-value k-point, away from Γ, VASP relaxed eleven defect structures with PBEsol, and then, with r²SCAN, the best at each charge that the defect held. A relaxation stops, often at its first step in the second functional, once it is predicted to gain under 4 meV more in the first or 8 meV in the second, and that gain is counted. One that runs out of steps may have up to 50 meV left. The size correction (after Kumagai and Oba) uses a static permittivity of 8.8 to 15.9 by axis.", "Only its likeliest places were calculated, so a lower one may have been missed. Only the nearest neighbours are listed, so longer bonds may be left out.", "The remaining notes are on the crystal's structure and ground state.", "r²SCAN binds monovalent Cu in oxides too weakly against divalent Cu and the metal, by about 0.1 eV for each Cu atom in our test against measurement. So it makes Cu₂O unstable against CuO and Cu, though the real one is stable.", "r²SCAN puts Cu's and Ag's filled d levels too high, so such a compound's gap is typically 0.8 to 1.5 eV too narrow, and can close."], "caution": "Some of these results are doubtful; see the notes after them.", "structure": {"origin_choice": 2, "cell": {"a": 5.459, "c": 9.795}, "sites": [["Sr", "4a", 0, 0.75, 0.125], ["Cu", "8d", 0, 0, 0.5], ["O", "8e", 0, 0.25, 0.1251]], "relaxed_in": "r²SCAN", "starting_structure": "a calculated one from the Materials Project"}, "values": {"host_band_gap_eV": 3.19, "stable_charges": [1, -1], "further_charges_may_be_stable": true, "transition_levels": [{"charges": "+1/-1", "above_valence_band_eV": 1.95, "below_conduction_band_eV": 1.24}]}, "ground_state": {"method": "r²SCAN", "program": "our DFT code", "energy_above_hull_meV_per_atom": 29, "magnetic_order": "none"}, "notes_on_the_results": {"notes": ["VASP then ran HSE06 on three of the defect's structures and on the perfect cell, with the atoms held. Those are the states that were stable in r²SCAN or might become so, and the hybrid hasn't tested any other charge. The valence-band top is the perfect cell's highest level, moved by r²SCAN's step from its k-point to the true top, and the gap of 3.2 eV is HSE06's by our DFT code.", "As the Fermi level rises through the gap, the defect's charge goes from +1 to −1. (+1/−1) lies 1.95 eV above the valence-band top and 1.24 eV below the conduction-band bottom. It takes more than one electron at once, but there the charge 0 lies 0.03 eV higher, so near that a negative U isn't shown.", "Counting from the valence-band top, the study from r²SCAN's energies, in the same gap, has (+1/0) at 1.83 eV; (0/−1) at 2.15 eV.", "At a charge of +1, it has 1 O at 0.99 Å, and one Cu atom has moved 1.1 Å away from it. At a charge of −1, it has 1 Cu at 1.60 Å and 2 Sr at 2.20 Å.", "HSE06 often makes so wide a gap too narrow, by a few tenths of an eV or, in the widest, by over 2 eV, so levels may lie further from one edge or both than is given, and one just inside the true gap may be missed."]}, "run_times": {"this_property": ["Our DFT code, r²SCAN single point (10 atoms, 75 k-points): 5 s on 4 vCPUs (Intel Xeon Platinum 8488C).", "Our DFT code, HSE06 single point (10 atoms, 75 k-points): 12 s on 16 vCPUs (AMD EPYC).", "Our DFT code, r²SCAN single point with band energies (10 atoms, 147 k-points, bands at 4 k-points): 7 s on 4 vCPUs (AMD EPYC).", "Our DFT code, r²SCAN DFPT Γ-point phonons, permittivity and Born charges with their ground state (10 atoms, 5×5×5 k-mesh, further k-points of its own for the field's response): 24 s on 16 vCPUs (AMD EPYC).", "pydefect, finite-size charge corrections, 13 runs: 2 to 5 s each on 4 vCPUs, summing to 35 s.", "Its runs, timed or not, include those on the perfect crystal, and the semilocal search for the defect's structures."]}}